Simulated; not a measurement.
{"series": "exchange with a surface group, as the reaction changes (crystal: GaAs; face: (001)-c(4×4)α; cover of the other sites: none; other atom's group: H; at a surface Ga atom)", "what_changes": "the reaction", "about": "These values are gathered from the members' own records, and the series may have further members that aren't given here. A pair of members is compared in the methods that have both. The methods disagree on it if two put it in opposite orders, each by more than any stated margin, and it's otherwise too close to tell if one is within that margin. Signs are counted likewise. A percentage is null where the mean size is within the margin. Agreement between methods doesn't show that they're right.", "quantities": [{"quantity": "the barrier from the lowest earlier minimum on the surface to the saddle, in eV"}, {"quantity": "the largest rise on the whole way from the reactants to the products, any desorption included, in eV"}, {"quantity": "the saddle's energy from the gas, in eV"}, {"quantity": "the adsorption energy, in eV", "methods_and_checks": ["Plane-wave PAW DFT on slabs in the DFT code, with no zero-point terms. A learned potential proposed the structures, r²SCAN+rVV10 converged them, and any other method is a single point on those. This sort of step hasn't been checked against measurements. Where 17 of our saddles' energies from the gas were set against experiments, mostly for small molecules on silicon and metals, r²SCAN+rVV10 was off by 0.38 eV on average (70% of their mean size), and too low in 16. On the same structures the error was 0.30 eV (55%) in rev-vdW-DF2, 0.28 eV (51%) in RPBE. RPBE has no dispersion term, so can put a state that dispersion binds, as it does a large adsorbed molecule, far too high. The methods' agreement is therefore also counted without it."], "members": [{"member": "AsH₂C(CH₃)₃(g) + CH₃* → AsHC(CH₃)₃* + CH₄(g)", "r²SCAN+rVV10": -0.95, "HSE06-D3(BJ)": -1.17, "rev-vdW-DF2": -0.78, "RPBE": -0.06}, {"member": "AsH₂C(CH₃)₃(g) + Cl* → AsHC(CH₃)₃* + HCl(g)", "note": "Its own record lists a doubt.", "r²SCAN+rVV10": -1.11, "HSE06-D3(BJ)": -1.32, "rev-vdW-DF2": -0.91, "RPBE": -0.11}, {"member": "AsH₃(g) + CH₃* → AsH₂* + CH₄(g)", "r²SCAN+rVV10": -0.54, "HSE06-D3(BJ)": -0.7, "rev-vdW-DF2": -0.43, "RPBE": -0.02}, {"member": "AsH₃(g) + Cl* → AsH₂* + HCl(g)", "note": "Its own record lists a doubt.", "r²SCAN+rVV10": -0.68, "HSE06-D3(BJ)": -0.82, "rev-vdW-DF2": -0.54, "RPBE": -0.14}, {"member": "H₂(g) + CH₃* → H* + CH₄(g)", "r²SCAN+rVV10": -0.06, "HSE06-D3(BJ)": -0.09, "rev-vdW-DF2": -0.05, "RPBE": 0.04}, {"member": "H₂(g) + Cl* → H* + HCl(g)", "r²SCAN+rVV10": -0.09, "HSE06-D3(BJ)": -0.11, "rev-vdW-DF2": -0.07, "RPBE": 0.03}, {"member": "PH₃(g) + CH₃* → PH₂* + CH₄(g)", "r²SCAN+rVV10": -0.68, "HSE06-D3(BJ)": -0.8, "rev-vdW-DF2": -0.56, "RPBE": -0.15}, {"member": "PH₃(g) + Cl* → PH₂* + HCl(g)", "note": "Its own record lists a doubt.", "r²SCAN+rVV10": -0.84, "HSE06-D3(BJ)": -0.94, "rev-vdW-DF2": -0.69, "RPBE": -0.29}], "agreement": {"margin": 0.03, "all methods but RPBE": {"on_each_member's_sign": {"agree": 8, "disagree": 0}, "on_each_pair's_order": {"agree": 26, "disagree": 0, "too_close_to_tell": 2}}, "all methods": {"on_each_member's_sign": {"agree": 5, "disagree": 1, "too_close_to_tell": 2}, "on_each_pair's_order": {"agree": 20, "disagree": 5, "too_close_to_tell": 3}}, "HSE06-D3(BJ) against r²SCAN+rVV10": {"on_each_member's_sign": {"agree": 8, "disagree": 0}, "on_each_pair's_order": {"agree": 26, "disagree": 0, "too_close_to_tell": 2}, "mean_difference": -0.125, "mean_absolute_difference_as_percent_of_the_mean_size": 20.2, "mean_absolute_difference_in_changes_between_members_as_percent_of_their_mean_size": 19.9}, "rev-vdW-DF2 against r²SCAN+rVV10": {"on_each_member's_sign": {"agree": 8, "disagree": 0}, "on_each_pair's_order": {"agree": 26, "disagree": 0, "too_close_to_tell": 2}, "mean_difference": 0.115, "mean_absolute_difference_as_percent_of_the_mean_size": 18.6, "mean_absolute_difference_in_changes_between_members_as_percent_of_their_mean_size": 17.7}, "RPBE against r²SCAN+rVV10": {"on_each_member's_sign": {"agree": 5, "disagree": 1, "too_close_to_tell": 2}, "on_each_pair's_order": {"agree": 20, "disagree": 5, "too_close_to_tell": 3}, "mean_difference": 0.531, "mean_absolute_difference_as_percent_of_the_mean_size": 85.9, "mean_absolute_difference_in_changes_between_members_as_percent_of_their_mean_size": 81.7}}}, {"quantity": "the reaction energy, in eV", "methods_and_checks": ["Plane-wave PAW DFT on slabs in the DFT code, with no zero-point terms. A learned potential proposed the structures, r²SCAN+rVV10 converged them, and any other method is a single point on those. This sort of step hasn't been checked against measurements. Where 17 of our saddles' energies from the gas were set against experiments, mostly for small molecules on silicon and metals, r²SCAN+rVV10 was off by 0.38 eV on average (70% of their mean size), and too low in 16. On the same structures the error was 0.30 eV (55%) in rev-vdW-DF2, 0.28 eV (51%) in RPBE. RPBE has no dispersion term, so can put a state that dispersion binds, as it does a large adsorbed molecule, far too high. The methods' agreement is therefore also counted without it."], "members": [{"member": "AsH₂C(CH₃)₃(g) + CH₃* → AsHC(CH₃)₃* + CH₄(g)", "r²SCAN+rVV10": -1.12, "HSE06-D3(BJ)": -1.28, "rev-vdW-DF2": -1.09, "RPBE": -0.59}, {"member": "AsH₂C(CH₃)₃(g) + Cl* → AsHC(CH₃)₃* + HCl(g)", "note": "Its own record lists a doubt. In RPBE another of its products lies lower.", "r²SCAN+rVV10": 0.23, "HSE06-D3(BJ)": 0.04, "rev-vdW-DF2": 0.2, "RPBE": 0.71}, {"member": "AsH₃(g) + CH₃* → AsH₂* + CH₄(g)", "r²SCAN+rVV10": -0.89, "HSE06-D3(BJ)": -0.99, "rev-vdW-DF2": -0.88, "RPBE": -0.84}, {"member": "AsH₃(g) + Cl* → AsH₂* + HCl(g)", "note": "Its own record lists a doubt.", "r²SCAN+rVV10": 0.46, "HSE06-D3(BJ)": 0.35, "rev-vdW-DF2": 0.41, "RPBE": 0.46}, {"member": "H₂(g) + CH₃* → H* + CH₄(g)", "r²SCAN+rVV10": -0.3, "HSE06-D3(BJ)": -0.3, "rev-vdW-DF2": -0.27, "RPBE": -0.42}, {"member": "H₂(g) + Cl* → H* + HCl(g)", "r²SCAN+rVV10": 1.05, "HSE06-D3(BJ)": 1.03, "rev-vdW-DF2": 1.02, "RPBE": 0.89}, {"member": "PH₃(g) + CH₃* → PH₂* + CH₄(g)", "r²SCAN+rVV10": -0.7, "HSE06-D3(BJ)": -0.77, "rev-vdW-DF2": -0.69, "RPBE": -0.67}, {"member": "PH₃(g) + Cl* → PH₂* + HCl(g)", "note": "Its own record lists a doubt.", "r²SCAN+rVV10": 0.65, "HSE06-D3(BJ)": 0.56, "rev-vdW-DF2": 0.6, "RPBE": 0.63}], "agreement": {"margin": 0.03, "all methods but RPBE": {"on_each_member's_sign": {"agree": 8, "disagree": 0}, "on_each_pair's_order": {"agree": 28, "disagree": 0}}, "all methods": {"on_each_member's_sign": {"agree": 8, "disagree": 0}, "on_each_pair's_order": {"agree": 24, "disagree": 4}}, "HSE06-D3(BJ) against r²SCAN+rVV10": {"on_each_member's_sign": {"agree": 8, "disagree": 0}, "on_each_pair's_order": {"agree": 28, "disagree": 0}, "mean_difference": -0.0925, "mean_absolute_difference_as_percent_of_the_mean_size": 13.7, "mean_absolute_difference_in_changes_between_members_as_percent_of_their_mean_size": 8.0}, "rev-vdW-DF2 against r²SCAN+rVV10": {"on_each_member's_sign": {"agree": 8, "disagree": 0}, "on_each_pair's_order": {"agree": 28, "disagree": 0}, "mean_difference": -0.01, "mean_absolute_difference_as_percent_of_the_mean_size": 4.4, "mean_absolute_difference_in_changes_between_members_as_percent_of_their_mean_size": 4.2}, "RPBE against r²SCAN+rVV10": {"on_each_member's_sign": {"agree": 8, "disagree": 0}, "on_each_pair's_order": {"agree": 24, "disagree": 4}, "mean_difference": 0.0988, "mean_absolute_difference_as_percent_of_the_mean_size": 25.7, "mean_absolute_difference_in_changes_between_members_as_percent_of_their_mean_size": 30.0}}}]}